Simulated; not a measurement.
{"material": "amorphous Fe₅₅B₂₅Co₂₀", "nominal_atomic_percent": {"B": 25.0, "Co": 20.0, "Fe": 55.0}, "how_its_cells_were_made": "The learned potential PET-OMat-S 1.0 cooled 4 melts of about 100 atoms (starting temperature 2600 to 2900 K) at 72 to 79 K/ps, with its pressure corrected to DFT's, to 45% of their starting temperature, and then to 300 K in a few ps. VASP, in r²SCAN at one k-point, with collinear spin from a ferromagnetic start, then relaxed each glass's atoms and volume at 0 K. So fast a quench leaves more disorder than a real glass has, and the composition may really crystallise or unmix.", "cell": "Number 1 of 4. One cell's values scatter about the glass's.", "atoms_in_the_cell": {"B": 24, "Co": 20, "Fe": 54}, "structure": {"method": "A learned potential's quench, relaxed in r²SCAN by VASP.", "cubic_cell_side_angstrom": 9.971, "positions_angstrom": {"B": [[7.03, 3.68, 5.81], [2.12, 1.6, 4.82], [2.74, 2.0, 0.23], [6.38, 6.83, 5.29], [1.27, 5.14, 9.82], [7.45, 4.35, 9.84], [3.02, 7.97, 9.06], [9.64, 7.39, 1.22], [8.07, 7.68, 1.97], [8.99, 5.62, 7.42], [7.11, 9.74, 6.16], [8.09, 8.61, 3.4], [9.93, 8.13, 5.74], [1.42, 2.72, 3.65], [4.49, 4.05, 2.88], [4.3, 4.77, 1.14], [9.33, 4.58, 9.76], [3.83, 6.05, 6.81], [0.07, 1.93, 7.0], [0.23, 3.56, 2.65], [6.46, 8.08, 8.88], [5.59, 2.77, 3.12], [3.09, 1.34, 1.79], [2.4, 6.5, 6.04]], "Co": [[4.79, 0.58, 2.76], [8.55, 3.41, 1.32], [3.63, 0.0, 4.95], [4.42, 6.01, 2.72], [7.77, 0.53, 4.19], [3.54, 1.94, 6.38], [7.22, 6.23, 8.68], [6.73, 2.46, 9.64], [0.44, 6.25, 6.14], [1.89, 8.19, 4.93], [6.08, 8.01, 6.9], [9.23, 3.77, 6.21], [3.89, 8.27, 3.03], [7.18, 0.06, 8.28], [2.21, 6.23, 3.69], [7.96, 8.12, 5.25], [5.4, 4.41, 9.31], [8.46, 5.08, 3.09], [9.67, 1.6, 2.55], [9.94, 9.44, 4.18]], "Fe": [[5.78, 8.96, 4.59], [5.98, 4.73, 4.3], [9.91, 1.78, 4.89], [1.97, 0.34, 3.18], [1.16, 8.3, 9.96], [3.55, 2.39, 3.7], [0.53, 5.54, 1.68], [2.6, 0.05, 8.6], [9.43, 9.33, 1.93], [5.56, 2.97, 7.13], [3.54, 8.29, 6.87], [8.13, 8.43, 0.01], [0.65, 4.33, 8.05], [3.45, 9.24, 0.95], [3.48, 4.14, 7.49], [5.2, 0.36, 6.82], [9.84, 6.52, 9.14], [7.99, 3.07, 4.02], [9.16, 9.95, 6.4], [7.74, 1.84, 6.7], [6.35, 4.4, 1.77], [2.89, 6.45, 0.79], [1.16, 8.22, 7.5], [6.62, 9.22, 2.15], [4.57, 2.65, 1.22], [8.39, 0.92, 0.46], [2.26, 6.21, 8.23], [1.78, 2.21, 8.3], [5.75, 5.39, 6.66], [9.59, 7.05, 3.66], [4.75, 9.09, 8.79], [7.55, 4.16, 7.79], [8.07, 5.97, 0.91], [4.7, 6.62, 8.66], [0.83, 3.1, 0.6], [6.63, 6.89, 3.26], [1.61, 3.21, 6.01], [2.44, 4.18, 2.37], [5.85, 1.78, 4.92], [7.0, 1.73, 2.18], [9.94, 0.28, 8.62], [2.97, 4.06, 9.74], [5.8, 0.41, 0.37], [4.36, 1.84, 8.85], [8.03, 5.61, 5.45], [3.58, 4.55, 4.97], [9.12, 2.6, 8.82], [8.57, 7.84, 7.53], [5.7, 7.23, 0.87], [0.55, 4.7, 4.34], [1.24, 0.68, 0.78], [4.36, 6.95, 4.97], [1.55, 0.37, 6.33], [1.53, 8.06, 2.33]]}}, "density": {"method": "The volume that VASP's r²SCAN gave after the learned potential's quench.", "known_error": "Against 31 measured amorphous metals it was 3% high on average, and its root-mean-square error in a change was 9%.", "g_per_cm3": 7.46}}